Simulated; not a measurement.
{"formula": "YTi0.5Cr0.5O3", "space_group": "Pnma", "property": "random alloy", "of": {"alloy": "YTi1-xCrxO3", "x": 0.5}, "method": {"name": "r²SCAN+U (U = 1 eV on Cr and 1.4 eV on Ti) on a special quasirandom cell of 80 atoms, at 0 K and without the entropy of mixing; the gap is HSE06's without spin–orbit coupling, from that cell's highest filled level to its lowest empty one", "program": "The DFT code, and icet 4.0 for the arrangement", "known_error": "In our tests on 44 magnetic insulators of 3d metals, HSE06 missed the measured gap, mostly an edge of absorption, by 0.7 eV on average, and was usually too wide."}, "notes": ["The gap is that of one small arrangement, whose outermost levels may lie on a few atoms, so it can differ in a larger cell.", "HSE06 can hold up the moments of an open d shell, and open a false gap in a compound that is really a metal, or make a real gap far too wide.", "r²SCAN+U can choose the wrong magnetic order for an end member, or give one to a crystal that really has none.", "The distances are means over each shared site's 6 nearest atoms.", "The formation energy is relative to hcp Y (ferromagnetic in r²SCAN, unlike the real metal; the moments lower that metal by about 40 meV per Y atom), Cr's fitted energy, Ti's fitted energy and O₂'s fitted energy."], "caution": "Some of these results are doubtful; see the notes after them.", "values": {"band_gap_eV": 2.11, "mixing_energy_meV_per_atom": 5.2, "interaction_parameter_eV_per_shared_site": 0.105, "formation_energy_eV_per_atom": -3.405, "net_spin_moment_μB_per_atom": 0.0, "mean_sizes_of_spin_moments_in_atomic_spheres_μB": {"Cr": 2.38, "Ti": 0.64}, "density_g_per_cm3": 5.5, "volume_Å3_per_atom": 11.29, "volume_above_vegards_law_percent": 0.1, "mean_nearest_neighbour_distances_Å": {"Ti–O": 2.04, "Cr–O": 2.0}}, "structure": {"cell": {"a": 5.646, "b": 7.562, "c": 5.289}, "sites": [["Y", "4c", 0.0716, 0.25, 0.4786], [{"Ti": 0.5, "Cr": 0.5}, "4a", 0, 0, 0], ["O", "4c", 0.4598, 0.25, 0.6154], ["O", "8d", 0.1941, 0.5566, 0.691]], "relaxed_in": "r²SCAN+U", "starting_structure": "one between the relaxed YTiO3 and YCrO3, both begun in the structure of YTiO3, which is a measured one from the Crystallography Open Database"}, "ground_state": {"method": "r²SCAN+U", "program": "dft", "energy_above_hull_meV_per_atom": 27}, "notes_on_the_results": {"notes": ["Among measured and predicted phases the hull is of Y2Ti2O7 (Fd-3m), YCrO3 (Pnma), Y2TiO5 (Pnma) and Cr, and lies 22 meV per atom below the end members in this structure, from which the mixing energy is taken.", "The cell's spins were started in the antiferromagnetic order that was found for YCrO3, with its ions' orbitals filled as in the end members. Another cell, which was started in YTiO3's order, gave a mixing energy of 5.9 meV per atom, at x = 0.5. No other start was tried, so a lower state may exist, and a real alloy's spins may be disordered. The mixing energy is taken from each end member's own lowest state, which for YTiO3 is ferromagnetic.", "A U can give moments to a compound with one d electron that really has none, as it does the metal SrVO₃, and VO₂, whose ions really pair. An end member here has similarly small moments, so the alloy's values may share that doubt.", "The structure is the supercell's average, in YTiO3's symmetry, and the atoms lie up to 0.06 Å from its sites. A learned potential took the relaxation's first steps, and DFT finished it.", "The lowest calculated mixture of competing phases rests on the fitted energy of Cr, with which that metal's compounds are usually off by 0.1 eV for each of its atoms, and seldom by over 0.3. Alloys and other metal-rich compounds of Cr are left out in r²SCAN+U, and one of them might lower the mixture."]}, "run_times": {"this_property": ["r²SCAN+U single point, 13 runs (spin-polarised): from 8 s (20 atoms, 36 k-points) to 36 s (20 atoms, 180 k-points) on 16 vCPUs, summing to 4.3 min.", "r²SCAN+U single point, 18 runs: from 7 s (20 atoms, 24 k-points, spin-polarised, light settings) to 7.1 min (40 atoms, 100 k-points, spin-polarised) on 4 vCPUs, summing to 15 min.", "r²SCAN+U search for the lowest filling of the orbitals, 2 runs (20 atoms, 18 k-points, spin-polarised, light settings): 13 to 68 s each on 4 vCPUs (Intel Xeon 6975P-C).", "r²SCAN+U relaxation (20 atoms, 90 k-points, spin-polarised, 8 steps): 5 s on one H100 GPU.", "r²SCAN+U single point with band energies, 2 runs (20 atoms, 200 k-points, spin-polarised): 33 s (bands at 15 k-points) and 73 s (bands at 72 k-points) on 4 vCPUs.", "r²SCAN+U single point with band energies (20 atoms, 200 k-points, bands at 10 k-points, spin-polarised): 16 s on 16 vCPUs (Intel Xeon).", "The learned potential PET-OMat, first guess at the structure, which DFT may not use (20 atoms): 12 s on 4 vCPUs (AMD EPYC).", "r²SCAN+U single point, 10 runs (20 atoms): from 13 s (54 k-points, light settings) to 20 s (54 k-points, spin-polarised) on 4 vCPUs (AMD EPYC), summing to 2.6 min.", "r²SCAN+U single point, 17 runs (spin-polarised): from 9 s (20 atoms, 54 k-points, light settings) to 3.3 min (80 atoms, 48 k-points) on 16 vCPUs (AMD EPYC), summing to 10 min.", "r²SCAN+U relaxation, 4 runs (spin-polarised): from 15 s (20 atoms, 54 k-points, 5 steps) to 6.4 min (80 atoms, 3×3×3 k-mesh, 6 steps) on 16 vCPUs (AMD EPYC), summing to 12 min.", "r²SCAN+U single point with band energies, 4 runs (spin-polarised): from 23 s (20 atoms, 200 k-points, bands at 51 k-points) to 5.9 min (80 atoms, 48 k-points, bands at 36 k-points) on 16 vCPUs (AMD EPYC), summing to 11 min.", "The learned potential PET-OMat, relaxations of the shaken end members, with the choice of their supercell (80 atoms): 44 s on 4 vCPUs (AMD EPYC).", "icet and the learned potential PET-OMat, search for a special quasirandom structure, and its relaxation to start DFT from (80 atoms): 44 s on 4 vCPUs (AMD EPYC).", "r²SCAN+U relaxation, unconverged (80 atoms, 3×3×3 k-mesh, spin-polarised, 6 steps): 9.9 min on 16 vCPUs (AMD EPYC).", "HSE06 single point (80 atoms, 8 k-points, spin-polarised): 3.3 min on 32 vCPUs (AMD EPYC).", "Together these used 16 vCPU-hours and 5 s of an H100.", "Its runs, timed or not, include those on its pure end members."]}}